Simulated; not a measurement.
{"formula": "CoVO4", "space_group": "C2/m", "property": "effective masses", "method": {"name": "r²SCAN+U without spin–orbit coupling or phonons, as the bare bands' conductivity masses, averaged over each edge's carriers at 300 K", "program": "The DFT code and BoltzTraP2 26.3.1"}, "notes": ["A carrier's mass is the harmonic mean over directions.", "The distance to the next band is the least at one k-point, among the states within 0.1 eV of the edge.", "Coordinates of k are in the reciprocal axes of the conventional cell.", "The remaining notes are on the crystal's structure and ground state.", "In a compound of low-spin Fe, Co or Ni without moments, the gap in r²SCAN+U can be too wide as well as too narrow."], "caution": "Some of these results are doubtful; see the notes after them.", "values": {"electron_mass_mₑ": 2.3, "electron_masses_by_direction_mₑ": {"along b": 0.97, "at 16° from the normal to the bc plane": 4.6, "at 16° from c": 16}, "electron_density_of_states_mass_mₑ": 11, "effective_density_of_conduction_states_at_300_K_per_cm3": 8.8e+20, "conduction_bottom_at": "zone-boundary point k = (0, 0, 0.5)", "distance_to_the_next_conduction_band_eV": 0.0, "hole_mass_mₑ": 3.8, "hole_masses_by_direction_mₑ": {"at 9° from the normal to the bc plane": 2.7, "along b": 4.2, "at 9° from c": 5.7}, "hole_density_of_states_mass_mₑ": 9.2, "effective_density_of_valence_states_at_300_K_per_cm3": 7e+20, "valence_top_at": "near k = (0.44, 0.39, 0.19)", "distance_to_the_next_valence_band_eV": 0.07}, "structure": {"cell": {"a": 11.616, "b": 3.671, "c": 6.273, "beta": 107.87}, "sites": [["Co", "4i", 0.2071, 0, 0.3221], ["V", "4i", 0.1023, 0, 0.7349], ["O", "4i", 0.0506, 0, 0.3465], ["O", "4i", 0.147, 0, 0.0087], ["O", "4i", 0.2604, 0, 0.6405], ["O", "4i", 0.3673, 0, 0.3121]], "relaxed_in": "r²SCAN+U (U = 2.3 eV on Co and 1 eV on V)", "starting_structure": "a calculated one from the Alexandria database"}, "ground_state": {"method": "r²SCAN+U", "program": "dft", "energy_above_hull_meV_per_atom": 38, "magnetic_order": "none"}, "notes_on_the_results": {"notes": ["HSE06 puts the conduction bottom near k = (0.68, 0.36, 0.18), so the electrons' masses may differ from these."], "on_the_method": {"known_error": "We have no test on bands as narrow as its holes', whose masses depend strongly on the functional and the U, and whose real carriers often hop as small polarons."}}, "run_times": {"this_property": ["r²SCAN+U single point with band energies, 5 runs (12 atoms, 288 k-points): from 10 s (bands at 121 k-points) to 16 s (bands at 285 k-points) on 16 vCPUs (AMD EPYC), summing to 64 s.", "r²SCAN+U single point with band energies (12 atoms, 288 k-points, bands at 1 k-point): 15 s on 4 vCPUs (AMD EPYC).", "BoltzTraP2, band interpolation and Boltzmann transport (12 atoms, 8 bands, 622 irreducible k-points): 13 s on 4 vCPUs (Intel Xeon).", "Together these used 19 vCPU-minutes."]}}